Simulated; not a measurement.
{"formula": "RaCo2F6", "space_group": "P-31m", "property": "relaxed structure and formation energy", "method": {"name": "r²SCAN+U (U = 2.3 eV on Co)", "program": "dft", "known_error": "On oxides and halides with a U in our tests, it missed measured formation enthalpies by 0.03 eV per atom and volumes by 1% on average."}, "notes": ["DFT took every step of the relaxation. No distortion of lower symmetry was looked for, except any that an order of spins or orbitals brings, so the crystal may be unstable against one.", "The values with spin–orbit coupling rest on a further run, with no atom moved and the spins started along c. All the others leave it out.", "The hull is built from a list of measured and predicted phases of these elements, in the same method. Most of those were relaxed by a learned potential and then loosely by DFT, which in a few left the potential's cell as it was.", "The energies of the metals with a U, and of O₂, F₂ and Cl₂, each have a shift that is fitted to measured formation enthalpies.", "In our tests on fluorides of Cr and Co, the method favoured the metal's higher valence by about 0.2 eV per metal atom, which bears on the energy above the hull.", "The formation energy is relative to bcc Ra, Co's fitted energy and F₂'s fitted energy.", "Our list of phases has no other structure of this formula, so none was compared.", "Nearly all the compounds of Ra from which the hull is built are copies of like elements' compounds, so a missing competing phase is likelier than usual.", "Radium has no stable isotope, so this crystal is radioactive.", "In our tests on five chlorides and bromides, the gap in r²SCAN with a U was up to 1.5 eV too narrow. We have tested no fluoride, whose gap may be several eV too narrow.", "r²SCAN+U can choose the wrong magnetic order, or give one to a crystal that really has none."], "caution": "Some of these results are doubtful; see the notes after them.", "values": {"formation_energy_eV_per_atom": -2.922, "energy_above_hull_meV_per_atom": 37, "band_gap_eV": 3.89, "gap_is_direct": false, "least_direct_gap_eV": 3.95, "density_g_per_cm3": 5.16, "volume_Å3_per_atom": 16.39, "magnetic_order": "ferromagnetic", "kind_of_order_is_decided_in_this_method": false, "net_moment_μB_per_formula_unit": 6.0, "formation_energy_with_spin_orbit_eV_per_atom": -2.921, "band_gap_with_spin_orbit_eV": 3.88, "dimensions_of_bonding": 3, "is_polar": false, "nearest_neighbours_Å": {"Co–F": 2.05, "Ra–F": 2.68}, "neighbours": {"Ra": "6 F at 2.68 Å [RaF₆ octahedron, angles 82 to 98°]", "Co": "6 F at 2.05 Å [CoF₆ octahedron, angles 80 to 95°]", "F": "2 Co at 2.05 Å (100° apart) and 1 Ra at 2.68 Å"}, "shortest_distances_of_other_pairs_Å": {"Co–Co": 3.15}, "lowest_mixture_of_other_formulas": [{"formula": "Ra2Co7F18", "space_group": "P-1", "share_of_atoms": 0.6, "formation_energy_eV_per_atom": -2.767, "structure_is_by_analogy": true}, {"formula": "RaCoF4", "space_group": "Cmc2_1", "share_of_atoms": 0.4, "formation_energy_eV_per_atom": -3.249, "structure_is_by_analogy": true}], "energy_above_that_mixture_meV_per_atom": 37}, "structure": {"cell": {"a": 5.453, "c": 5.727}, "sites": [["Ra", "1a", 0, 0, 0], ["Co", "2d", "1/3", "2/3", 0.5], ["F", "6k", 0.3725, 0, 0.3053]], "relaxed_in": "r²SCAN+U (U = 2.3 eV on Co)", "before_relaxation": {"source": "a guess, made by putting other elements into another crystal's structure, with its cell estimated from like compounds, by learned potentials and a fit to DFT's volumes", "space_group": "P-31m", "cell": {"a": 5.47, "c": 5.538}, "sites": [["Ra", "1a", 0, 0, 0], ["Co", "2d", "1/3", "2/3", 0.5], ["F", "6k", 0.3724, 0, 0.2971]]}}, "notes_on_the_results": {"notes": ["Through its 6 F, Ra shares corners with 12 Co. Through its 6 F, Co shares edges with 3 Co, and corners with 6 Ra.", "The relaxed crystal is itself among the listed phases, one built by analogy with a form of BaCo₂F₆.", "The magnetic order is undecided, since the lowest states are too close to rank with confidence.", "The gap depends on the order: in r²SCAN+U and on the same k-points, another state, with opposed spins and no net moment, has a gap that is 0.06 eV wider.", "Occupations of the d shells' natural orbitals, out of 1 for each spin, with U = 2.3 eV on Co: Co, majority 1.00 × 5 and minority 1.00 × 2, 0.09 × 2, 0.03.", "The electrons with a U may settle in several states, and this is the lowest that a search found in this cell.", "The band gap is indirect, from a point near k = (0.34, 0.33, 0.44) to Γ. Both edges of the gap belong to the minority spin. The least direct gap within one spin lies at a point near k = (0.34, 0.32, 0.44). Here k is in the reciprocal axes of the conventional cell."]}, "run_times": {"relaxation_and_ground_state": ["r²SCAN+U single point, 19 runs: from 12 s (9 atoms, 4×4×4 k-mesh, spin-polarised, light settings) to 1.9 min (9 atoms, 81 k-points, spin-polarised) on 4 vCPUs (Intel Xeon), summing to 13 min.", "r²SCAN+U single point, 2 runs (spin-polarised): 24 s (18 atoms, 196 k-points) and 56 s (36 atoms, 36 k-points, light settings) on 16 vCPUs (Intel Xeon).", "r²SCAN+U search for the lowest filling of the orbitals, 2 runs (9 atoms, 3×3×3 k-mesh, spin-polarised, light settings): 13 to 30 s each on 4 vCPUs (Intel Xeon).", "r²SCAN+U relaxation (9 atoms, 81 k-points, spin-polarised, 6 steps): 87 s on 4 vCPUs (Intel Xeon).", "r²SCAN+U single point with band energies (9 atoms, 392 k-points, bands at 68 k-points, spin-polarised): 27 s on 16 vCPUs (Intel Xeon).", "r²SCAN+U single point with band energies, 3 runs (9 atoms, spin-polarised): from 26 s (4×4×4 k-mesh, bands at 16 k-points) to 58 s (392 k-points, bands at 21 k-points) on 4 vCPUs (Intel Xeon), summing to 2.3 min.", "r²SCAN+U+SOC single point with band energies (9 atoms, 4×4×4 k-mesh, bands at 16 k-points): 2.4 min on 4 vCPUs (Intel Xeon).", "Together these used 1.8 vCPU-hours."]}}